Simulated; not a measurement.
{"formula": "V7Al45", "space_group": "C2/m", "property": "surface energy and work function", "of": {"face": "(1 0 0)", "terminations": ["half a plane of Al, with Al at 0.20 Å, V2Al2 at 0.78 Å, 2 Al at 1.12 Å, 2 Al at 1.58 Å, 2 Al at 1.76 Å, Al at 2.05 Å, VAl at 2.48 Å, Al at 2.90 Å, 2 Al at 3.19 Å, 2 Al at 3.37 Å, 2 Al at 3.83 Å, V2Al2 at 4.17 Å, Al at 4.75 Å, 2 Al at 4.99 Å and 2 Al at 5.74 Å beneath it as cut", "half a plane of Al, with 2 Al at 0.71 Å, 2 Al at 1.02 Å, 2 Al at 1.21 Å, 3 Al at 1.53 Å, Al at 1.90 Å, 2 V at 2.40 Å, Al at 2.90 Å, 3 Al at 3.27 Å, 2 Al at 3.59 Å, 2 Al at 3.79 Å, 2 Al at 4.09 Å, 2 Al at 4.84 Å and Al at 5.07 Å beneath it as cut"]}, "method": {"name": "r²SCAN on a slab", "program": "dft", "known_error": "In our r²SCAN tests, work functions were 0.2 eV too low on average and up to 0.7 (37 faces of 16 crystals), and five elements' mean surface energies within 21% of measurement; compounds' are untested."}, "notes": ["The surface stress is rough: in our test on one face of a metal, it went from 0.8 to 1.9 N/m with the mesh and the thickness.", "The cut leaves half of one plane on each side, and a face that ends in a whole plane can have very different values.", "The cut breaks 40.9 Al–Al (2.68 to 3.20 Å) and 9.6 V–Al (2.53 to 2.82 Å) bonds per nm², for the two new faces together.", "The slab's two sides differ, so its energy and stress are their means, and any pair of numbers is in the order of the terminations.", "The slab is bare and stoichiometric. A learned potential (PET-OMat) chose its cut and starting positions, from which r²SCAN relaxed it, with its middle held. A reconstruction may have been missed, and no other thickness was tried."], "structure": {"cell": {"a": 20.714, "b": 7.551, "c": 11.014, "beta": 107.03}, "sites": [["V", "2a", 0, 0, 0], ["V", "4i", 0.2511, 0, 0.2402], ["V", "8j", 0.0856, 0.3307, 0.4185], ["Al", "2d", 0, 0.5, 0.5], ["Al", "4i", 0.0823, 0, 0.4417], ["Al", "4i", 0.0894, 0, 0.8474], ["Al", "4i", 0.1288, 0, 0.1135], ["Al", "4i", 0.2246, 0, 0.9934], ["Al", "4i", 0.2926, 0, 0.5099], ["Al", "4i", 0.375, 0, 0.3628], ["Al", "4i", 0.385, 0, 0.7731], ["Al", "4i", 0.4787, 0, 0.2434], ["Al", "8j", 0.0361, 0.1864, 0.2054], ["Al", "8j", 0.0452, 0.1944, 0.6229], ["Al", "8j", 0.0686, 0.3162, 0.9896], ["Al", "8j", 0.1645, 0.3064, 0.8548], ["Al", "8j", 0.1801, 0.1853, 0.3507], ["Al", "8j", 0.1899, 0.1867, 0.6195], ["Al", "8j", 0.2056, 0.3135, 0.1321]], "relaxed_in": "r²SCAN", "starting_structure": "a calculated one from the Materials Project", "slab": {"atoms": 104, "thickness_A": 19.8, "surface_cell": {"a": 7.55, "b": 11.01, "gamma": 90.0}}}, "values": {"mean_surface_energy_J_per_m2": 1.46, "work_function_eV": [4.26, 4.53], "mean_tensile_surface_stress_averaged_over_directions_N_per_m": 1.8, "outer_atoms_move_out_from_slab_middle_A": [{"Al": 0.07}, {"Al": 0.24}]}, "ground_state": {"method": "r²SCAN", "program": "dft", "energy_above_hull_meV_per_atom": 17, "magnetic_order": "none"}, "notes_on_the_results": {"notes": ["Another cut of this face gives 1.43 J/m², as the mean of its two sides.", "Another cut of this face gives 1.49 J/m²."]}, "run_times": {"this_property": ["The learned potential PET-OMat, first guess at the structure, which DFT may not use (52 atoms): 11 s on 4 vCPUs (AMD EPYC).", "The learned potential PET-OMat, screening and relaxations of candidate slabs, 4 runs: from 94 s (at most 112 atoms, 1 face) to 6.2 min (at most 112 atoms, 8 faces) on 16 vCPUs (AMD EPYC), summing to 15 min.", "r²SCAN relaxation in a fixed cell, 8 runs (cell with vacuum): from 4.0 min (52 atoms, 25 k-points, 6 steps) to 16 min (104 atoms, 20 k-points, 5 steps) on 16 vCPUs, summing to 82 min.", "r²SCAN single point, 12 runs: from 64 s (52 atoms, 64 k-points, cell with vacuum) to 14 min (104 atoms, 140 k-points) on 16 vCPUs, summing to 52 min.", "Together these used 40 vCPU-hours.", "These runs were for 8 cuts of its faces together."]}}